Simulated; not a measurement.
{"formula": "MgZnIn", "space_group": "P6_3/mmc", "property": "orbital make-up of the electronic states", "method": {"name": "r²SCAN, with Löwdin's projections of the states", "program": "our DFT code", "known_error": "In our tests on 61 crystals, our DFT code and VASP agreed within 0.05 eV on a centre and 1 point on a share nine times in ten, but another choice of orbitals often changes a share by 10 to 60% of itself, and typically moves a centre by 0.1 eV, or by 0.3 for an early metal's d and 0.7 for a metal's p."}, "notes": ["Our DFT code projects the states on free atoms' orbitals, made orthogonal by Löwdin's method, and our own script averages over energy, so counts and shares are approximate.", "A shell's centre is the mean energy of the middle 80% of its filled states, over all its element's atoms, and its marks are the means around their 10% and 90% points. Its count includes its share of the bonds, so a formally empty shell has one too.", "In our tests against measurement (in arXiv:1505.05245 and arXiv:2007.11150), r²SCAN put the d states of Zn and Cd 1.6 to 3.2 eV too high.", "Energies are from the Fermi level, and states are counted down to −17 eV. A shell may have gaps between its marks, so its centre is a mean and needn't be a level. Weight in a distant band can pull a mark far out, and the centre too.", "Densities of states are of both spins, and are converged to about 5%, except beside narrow peaks and in dips. Those at the Fermi level are averaged over about 0.1 eV, so beside a steep edge they take in its tail.", "These states are calculated without spin–orbit coupling, which would split In 5p."], "caution": "Some of these results are doubtful; see the notes after them.", "values": {"filled_shells": {"Zn 3d": {"electrons_per_atom": 10.0, "centre_eV": -7.8, "lower_mark_eV": -8.0, "upper_mark_eV": -7.6}, "In 5s": {"electrons_per_atom": 1.6, "centre_eV": -5.71, "lower_mark_eV": -8.7, "upper_mark_eV": -1.7}, "In 5p": {"electrons_per_atom": 3.1, "centre_eV": -3.19, "lower_mark_eV": -7.1, "upper_mark_eV": -0.7}}, "states_at_the_fermi_level_per_eV_per_atom": 0.33, "mean_states_per_eV_per_atom_in_ranges_from_the_fermi_level": {"−1.5 to 0 eV": 0.32, "−0.3 to 0 eV": 0.3, "0 to 0.3 eV": 0.33, "0 to 1.5 eV": 0.37}, "shares_at_the_fermi_level_percent": {"In 5p": 46, "In 5s": 10, "Zn 3d": 1, "the rest": 43}, "states_at_the_fermi_level_per_eV_per_atom_of_its_element": {"Zn 3d": 0.01, "In 5s": 0.096, "In 5p": 0.45}}, "structure": {"cell": {"a": 4.702, "c": 12.605}, "sites": [["Mg", "2a", 0, 0, 0], ["Mg", "2b", 0, 0, 0.25], ["Zn", "4f", "1/3", "2/3", 0.1462], ["In", "4f", "1/3", "2/3", 0.6051]], "relaxed_in": "r²SCAN", "starting_structure": "a calculated one from the Alexandria database"}, "ground_state": {"method": "r²SCAN", "program": "our DFT code", "energy_above_hull_meV_per_atom": 93, "magnetic_order": "none"}, "notes_on_the_results": {"notes": ["Within 1.5 eV of the Fermi level the density of states, per eV and atom and averaged over about 0.1 eV, is highest (0.40) at −0.80 eV. Within 1.5 eV of the Fermi level it is lowest (0.28) at −0.45 eV.", "The rest of the states lies in shells that aren't named, such as most elements' outer s, or in no orbital, as between the atoms. At the Fermi level it is so large that the named shells are a poor description. Most metals' empty p shells aren't projected on, so their neighbours' counts and shares take in part of that weight."]}, "run_times": {"this_property": ["Our DFT code, r²SCAN single point with density of states (12 atoms, 243 k-points, 1,536-point k-mesh for the density of states): 31 s on 16 vCPUs (Intel Xeon)."]}}